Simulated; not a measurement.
{"material": "amorphous Y₀.₆Mg₀.₄O₁.₃ on GaN", "family": "amorphous insulators on GaN and silicon carbide", "design": {"channel": "GaN", "host": "Y", "guest": "Mg", "share": 0.4, "nitrogen": 0}, "what": "one periodic stack of amorphous Y₀.₆Mg₀.₄O₁.₃ and GaN(0001), with two interfaces", "formula": "Ga120Mg20Y30H18N120O74", "method": "Quenched from the melt with the learned potential PET-MAD, and partly relaxed in r²SCAN with the channel's inner planes held. The barriers use this stack's line-up, HSE06 edges for the channel, and dielectric-dependent PBE0 edges for the vibrating glass. The channel is two mirrored halves, whose backs are capped with hydrogen and face each other across a gap.", "check_against_measurements": {"summary": "Barriers for holes were compared with 18 photoemission values from three groups, mostly of simple oxides on GaN. A change of insulator within one group's values was 0.63 eV off, against 1.03 eV for predicting no change, but among the metal oxides alone it was hardly better than predicting no change. Barriers for electrons failed the same check (1.6 eV off, no better than no change), and oxynitrides, the interface's own dipole and the other properties are unchecked.", "properties": {"barrier for holes": {"bar": "missed, with an error in a change of 0.63 eV, where 0.5 was allowed and predicting no change gives 1.03", "least_change_taken_as_resolved": "0.65 eV"}}, "failed": {"barrier for electrons": "an error in a change of 1.63 eV, against a bar of 0.50 and 1.60 for predicting no change"}}, "known_limit": "Against 12 measured cases on GaN and SiC, ten of this method's conduction edges were within about 0.8 eV, as often high as low. MgO's was about 3 eV too low, and that of an oxide of Al and Ti 1.5 eV too high. So a change in the barrier for electrons between insulators was no better than predicting none.", "caveats": ["By our own rule, a cell is partly crystallised if its cations' strongest Bragg peak is over half a perfect crystal's. Glassy ones have 0.15 to 0.4 of it, and some lie between.", "The hybrid's gaps of these glasses can miss those of real films by about 2 eV either way. Silica's is 9.9 eV against a measured 8.9 (Afanas'ev and Stesmans, 2000), and MgO's barriers on GaN are 2.3 eV for holes and 0.1 for electrons, against a measured 1.2 and 2.8 (Supardan and colleagues, 2019)."], "quench_ps": 13.8, "partly_crystallised": false, "strongest_bragg_peak_of_the_cations": 0.211, "barriers_ev": {"electrons": 1.365, "holes": 1.059}, "r2scan_gap_at_one_k_point_ev": 2.323, "largest_force_left_ev_angstrom": 0.091, "structure_from_learned_potential": {"lattice_angstrom": [[9.567, 5.524, 0.0], [-9.567, 5.524, 0.0], [0.0, 0.0, 47.275]], "sites_fractional": [["Ga", 0.9991, 0.4971, 0.5944], ["Ga", 0.1662, 0.8319, 0.5931], ["Ga", 0.9999, 0.0022, 0.594], ["Ga", 0.1682, 0.3328, 0.5948], ["Ga", 0.3336, 0.6658, 0.5923], ["Ga", 0.3344, 0.1682, 0.5936], ["Ga", 0.5013, 0.4991, 0.5937], ["Ga", 0.6676, 0.8313, 0.5934], ["Ga", 0.5002, 0.9969, 0.5914], ["Ga", 0.6675, 0.3323, 0.5925], ["Ga", 0.831, 0.664, 0.5937], ["Ga", 0.8334, 0.1642, 0.5935], ["N", 0.1647, 0.6643, 0.5802], ["N", 0.3325, 0.9998, 0.5801], ["N", 0.1672, 0.1669, 0.5804], ["N", 0.3334, 0.4979, 0.5802], ["N", 0.5008, 0.8305, 0.579], ["N", 0.5006, 0.3327, 0.5797], ["N", 0.6665, 0.6647, 0.5797], ["N", 0.8334, 0.9988, 0.5798], ["N", 0.6679, 0.1655, 0.5795], ["N", 0.8351, 0.4998, 0.5801], ["N", 0.9989, 0.8333, 0.5808], ["N", 0.0011, 0.3321, 0.5808], ["Ga", 0.1661, 0.6661, 0.5386], ["Ga", 0.333, 0.0002, 0.5385], ["Ga", 0.1666, 0.1669, 0.5389], ["Ga", 0.3333, 0.4993, 0.5388], ["Ga", 0.5004, 0.8327, 0.5381], ["Ga", 0.5, 0.3334, 0.5385], ["Ga", 0.6666, 0.6663, 0.5386], ["Ga", 0.8333, 0.9998, 0.5386], ["Ga", 0.6673, 0.1668, 0.5383], ["Ga", 0.834, 0.5003, 0.5387], ["Ga", 0.9996, 0.8334, 0.539], ["Ga", 0.0005, 0.3333, 0.539], ["N", 0.0, 0.5, 0.525], ["N", 0.1667, 0.8333, 0.525], ["N", 0.0, 0.0, 0.525], ["N", 0.1667, 0.3333, 0.525], ["N", 0.3333, 0.6667, 0.525], ["N", 0.3333, 0.1667, 0.525], ["N", 0.5, 0.5, 0.525], ["N", 0.6667, 0.8333, 0.525], ["N", 0.5, 0.0, 0.525], ["N", 0.6667, 0.3333, 0.525], ["N", 0.8333, 0.6667, 0.525], ["N", 0.8333, 0.1667, 0.525], ["Ga", 0.0, 0.5, 0.4836], ["Ga", 0.1667, 0.8333, 0.4836], ["Ga", 0.0, 0.0, 0.4836], ["Ga", 0.1667, 0.3333, 0.4836], ["Ga", 0.3333, 0.6667, 0.4836], ["Ga", 0.3333, 0.1667, 0.4836], ["Ga", 0.5, 0.5, 0.4836], ["Ga", 0.6667, 0.8333, 0.4836], ["Ga", 0.5, 0.0, 0.4836], ["Ga", 0.6667, 0.3333, 0.4836], ["Ga", 0.8333, 0.6667, 0.4836], ["Ga", 0.8333, 0.1667, 0.4836], ["N", 0.1667, 0.6667, 0.4701], ["N", 0.3333, 1.0, 0.4701], ["N", 0.1667, 0.1667, 0.4701], ["N", 0.3333, 0.5, 0.4701], ["N", 0.5, 0.8333, 0.4701], ["N", 0.5, 0.3333, 0.4701], ["N", 0.6667, 0.6667, 0.4701], ["N", 0.8333, 1.0, 0.4701], ["N", 0.6667, 0.1667, 0.4701], ["N", 0.8333, 0.5, 0.4701], ["N", 0.0, 0.8333, 0.4701], ["N", 1.0, 0.3333, 0.4701], ["Ga", 0.1667, 0.6667, 0.4287], ["Ga", 0.3333, 1.0, 0.4287], ["Ga", 0.1667, 0.1667, 0.4287], ["Ga", 0.3333, 0.5, 0.4287], ["Ga", 0.5, 0.8333, 0.4287], ["Ga", 0.5, 0.3333, 0.4287], ["Ga", 0.6667, 0.6667, 0.4287], ["Ga", 0.8333, 1.0, 0.4287], ["Ga", 0.6667, 0.1667, 0.4287], ["Ga", 0.8333, 0.5, 0.4287], ["Ga", 0.0, 0.8333, 0.4287], ["Ga", 1.0, 0.3333, 0.4287], ["N", 0.0, 0.5, 0.4151], ["N", 0.1667, 0.8333, 0.4151], ["N", 0.0, 0.0, 0.4151], ["N", 0.1667, 0.3333, 0.4151], ["N", 0.3333, 0.6667, 0.4151], ["N", 0.3333, 0.1667, 0.4151], ["N", 0.5, 0.5, 0.4151], ["N", 0.6667, 0.8333, 0.4151], ["N", 0.5, 0.0, 0.4151], ["N", 0.6667, 0.3333, 0.4151], ["N", 0.8333, 0.6667, 0.4151], ["N", 0.8333, 0.1667, 0.4151], ["Ga", 0.0, 0.5, 0.3737], ["Ga", 0.1667, 0.8333, 0.3737], ["Ga", 0.0, 0.0, 0.3737], ["Ga", 0.1667, 0.3333, 0.3737], ["Ga", 0.3333, 0.6667, 0.3737], ["Ga", 0.3333, 0.1667, 0.3737], ["Ga", 0.5, 0.5, 0.3737], ["Ga", 0.6667, 0.8333, 0.3737], ["Ga", 0.5, 0.0, 0.3737], ["Ga", 0.6667, 0.3333, 0.3737], ["Ga", 0.8333, 0.6667, 0.3737], ["Ga", 0.8333, 0.1667, 0.3737], ["N", 0.1667, 0.6667, 0.3602], ["N", 0.3333, 1.0, 0.3602], ["N", 0.1667, 0.1667, 0.3602], ["N", 0.3333, 0.5, 0.3602], ["N", 0.5, 0.8333, 0.3602], ["N", 0.5, 0.3333, 0.3602], ["N", 0.6667, 0.6667, 0.3602], ["N", 0.8333, 1.0, 0.3602], ["N", 0.6667, 0.1667, 0.3602], ["N", 0.8333, 0.5, 0.3602], ["N", 0.0, 0.8333, 0.3602], ["N", 1.0, 0.3333, 0.3602], ["H", 0.3333, 1.0, 0.3386], ["H", 0.1667, 0.1667, 0.3386], ["H", 0.3333, 0.5, 0.3386], ["H", 0.5, 0.8333, 0.3386], ["H", 0.6667, 0.6667, 0.3386], ["H", 0.6667, 0.1667, 0.3386], ["H", 0.8333, 0.5, 0.3386], ["H", 0.0, 0.8333, 0.3386], ["H", 1.0, 0.3333, 0.3386], ["Ga", 0.9973, 0.4994, 0.9979], ["Ga", 0.1727, 0.835, 0.9998], ["Ga", 0.0005, 0.9991, 0.0002], ["Ga", 0.1738, 0.3357, 0.9979], ["Ga", 0.3366, 0.6681, 0.9976], ["Ga", 0.3297, 0.1603, 0.0113], ["Ga", 0.5055, 0.5109, 0.9994], ["Ga", 0.6722, 0.8388, 0.0007], ["Ga", 0.507, 0.9993, 0.9975], ["Ga", 0.6596, 0.328, 0.9987], ["Ga", 0.8349, 0.6673, 0.0013], ["Ga", 0.8396, 0.1698, 0.9981], ["N", 0.1672, 0.665, 0.0122], ["N", 0.3406, 0.9987, 0.0145], ["N", 0.1656, 0.1673, 0.0148], ["N", 0.3357, 0.5018, 0.013], ["N", 0.4999, 0.833, 0.0134], ["N", 0.4955, 0.3351, 0.0132], ["N", 0.6695, 0.6693, 0.0143], ["N", 0.8382, 0.0044, 0.0142], ["N", 0.6699, 0.1678, 0.0123], ["N", 0.8287, 0.4944, 0.013], ["N", 0.005, 0.8345, 0.0139], ["N", 0.0069, 0.3371, 0.012], ["Ga", 0.1668, 0.6654, 0.0539], ["Ga", 0.3345, 0.9962, 0.0563], ["Ga", 0.1631, 0.1671, 0.0563], ["Ga", 0.3333, 0.5005, 0.0542], ["Ga", 0.4995, 0.8327, 0.0543], ["Ga", 0.5028, 0.337, 0.0559], ["Ga", 0.6672, 0.6675, 0.0552], ["Ga", 0.8335, 0.0008, 0.0549], ["Ga", 0.6674, 0.1664, 0.0539], ["Ga", 0.8335, 0.4991, 0.0544], ["Ga", 0.0008, 0.8337, 0.0549], ["Ga", 0.0007, 0.334, 0.0538], ["N", 0.0, 0.5, 0.0685], ["N", 0.1667, 0.8333, 0.0685], ["N", 0.0, 0.0, 0.0685], ["N", 0.1667, 0.3333, 0.0685], ["N", 0.3333, 0.6667, 0.0685], ["N", 0.3333, 0.1667, 0.0685], ["N", 0.5, 0.5, 0.0685], ["N", 0.6667, 0.8333, 0.0685], ["N", 0.5, 0.0, 0.0685], ["N", 0.6667, 0.3333, 0.0685], ["N", 0.8333, 0.6667, 0.0685], ["N", 0.8333, 0.1667, 0.0685], ["Ga", 0.0, 0.5, 0.1099], ["Ga", 0.1667, 0.8333, 0.1099], ["Ga", 0.0, 0.0, 0.1099], ["Ga", 0.1667, 0.3333, 0.1099], ["Ga", 0.3333, 0.6667, 0.1099], ["Ga", 0.3333, 0.1667, 0.1099], ["Ga", 0.5, 0.5, 0.1099], ["Ga", 0.6667, 0.8333, 0.1099], ["Ga", 0.5, 0.0, 0.1099], ["Ga", 0.6667, 0.3333, 0.1099], ["Ga", 0.8333, 0.6667, 0.1099], ["Ga", 0.8333, 0.1667, 0.1099], ["N", 0.1667, 0.6667, 0.1234], ["N", 0.3333, 1.0, 0.1234], ["N", 0.1667, 0.1667, 0.1234], ["N", 0.3333, 0.5, 0.1234], ["N", 0.5, 0.8333, 0.1234], ["N", 0.5, 0.3333, 0.1234], ["N", 0.6667, 0.6667, 0.1234], ["N", 0.8333, 1.0, 0.1234], ["N", 0.6667, 0.1667, 0.1234], ["N", 0.8333, 0.5, 0.1234], ["N", 0.0, 0.8333, 0.1234], ["N", 1.0, 0.3333, 0.1234], ["Ga", 0.1667, 0.6667, 0.1648], ["Ga", 0.3333, 1.0, 0.1648], ["Ga", 0.1667, 0.1667, 0.1648], ["Ga", 0.3333, 0.5, 0.1648], ["Ga", 0.5, 0.8333, 0.1648], ["Ga", 0.5, 0.3333, 0.1648], ["Ga", 0.6667, 0.6667, 0.1648], ["Ga", 0.8333, 1.0, 0.1648], ["Ga", 0.6667, 0.1667, 0.1648], ["Ga", 0.8333, 0.5, 0.1648], ["Ga", 0.0, 0.8333, 0.1648], ["Ga", 1.0, 0.3333, 0.1648], ["N", 0.0, 0.5, 0.1784], ["N", 0.1667, 0.8333, 0.1784], ["N", 0.0, 0.0, 0.1784], ["N", 0.1667, 0.3333, 0.1784], ["N", 0.3333, 0.6667, 0.1784], ["N", 0.3333, 0.1667, 0.1784], ["N", 0.5, 0.5, 0.1784], ["N", 0.6667, 0.8333, 0.1784], ["N", 0.5, 0.0, 0.1784], ["N", 0.6667, 0.3333, 0.1784], ["N", 0.8333, 0.6667, 0.1784], ["N", 0.8333, 0.1667, 0.1784], ["Ga", 0.0, 0.5, 0.2198], ["Ga", 0.1667, 0.8333, 0.2198], ["Ga", 0.0, 0.0, 0.2198], ["Ga", 0.1667, 0.3333, 0.2198], ["Ga", 0.3333, 0.6667, 0.2198], ["Ga", 0.3333, 0.1667, 0.2198], ["Ga", 0.5, 0.5, 0.2198], ["Ga", 0.6667, 0.8333, 0.2198], ["Ga", 0.5, 0.0, 0.2198], ["Ga", 0.6667, 0.3333, 0.2198], ["Ga", 0.8333, 0.6667, 0.2198], ["Ga", 0.8333, 0.1667, 0.2198], ["N", 0.1667, 0.6667, 0.2333], ["N", 0.3333, 1.0, 0.2333], ["N", 0.1667, 0.1667, 0.2333], ["N", 0.3333, 0.5, 0.2333], ["N", 0.5, 0.8333, 0.2333], ["N", 0.5, 0.3333, 0.2333], ["N", 0.6667, 0.6667, 0.2333], ["N", 0.8333, 1.0, 0.2333], ["N", 0.6667, 0.1667, 0.2333], ["N", 0.8333, 0.5, 0.2333], ["N", 0.0, 0.8333, 0.2333], ["N", 1.0, 0.3333, 0.2333], ["H", 0.3333, 1.0, 0.2549], ["H", 0.1667, 0.1667, 0.2549], ["H", 0.3333, 0.5, 0.2549], ["H", 0.5, 0.8333, 0.2549], ["H", 0.6667, 0.6667, 0.2549], ["H", 0.6667, 0.1667, 0.2549], ["H", 0.8333, 0.5, 0.2549], ["H", 0.0, 0.8333, 0.2549], ["H", 1.0, 0.3333, 0.2549], ["O", 0.1653, 0.8296, 0.6327], ["Y", 0.1746, 0.6611, 0.6597], ["Y", 0.3266, 0.0092, 0.8178], ["O", 0.3435, 0.8276, 0.8047], ["O", 0.8583, 0.1697, 0.9597], ["Y", 0.5955, 0.4602, 0.8351], ["Mg", 0.8186, 0.9902, 0.6554], ["O", 0.6731, 0.8445, 0.9627], ["O", 0.5178, 0.1289, 0.7899], ["O", 0.025, 0.0101, 0.962], ["Mg", 0.6183, 0.2321, 0.8715], ["Y", 0.1915, 0.4674, 0.8566], ["Y", 0.8191, 0.4838, 0.6611], ["O", 0.6162, 0.4706, 0.7902], ["O", 0.2347, 0.5227, 0.8078], ["Mg", 0.411, 0.7013, 0.8179], ["Mg", 0.5059, 0.8285, 0.6501], ["O", 0.5026, 0.9876, 0.6303], ["Mg", 0.5264, 0.6829, 0.9441], ["O", 0.2418, 0.1634, 0.7902], ["Y", 0.959, 0.1337, 0.8658], ["O", 0.0094, 0.8684, 0.7315], ["O", 0.9881, 0.2682, 0.8273], ["O", 0.3363, 0.6674, 0.6314], ["O", 0.8931, 0.6869, 0.9066], ["O", 0.8227, 0.6575, 0.6332], ["O", 0.1768, 0.3391, 0.6345], ["O", 0.098, 0.8361, 0.8073], ["O", 0.1427, 0.6606, 0.7458], ["O", 0.5969, 0.8596, 0.7911], ["Mg", 0.8696, 0.5524, 0.8719], ["Y", 0.6059, 0.8281, 0.7082], ["O", 0.3401, 0.1775, 0.6332], ["O", 0.7873, 0.6589, 0.8522], ["O", 0.0453, 0.5748, 0.8492], ["O", 0.51, 0.5115, 0.9595], ["Y", 0.7915, 0.4815, 0.9368], ["Y", 0.6345, 0.6664, 0.7766], ["O", 0.9006, 0.0393, 0.9098], ["Mg", 0.5385, 0.8544, 0.8771], ["Mg", 0.4603, 0.9379, 0.7729], ["O", 0.7919, 0.2266, 0.7493], ["O", 0.6032, 0.779, 0.9079], ["O", 0.9813, 0.4992, 0.9585], ["Mg", 0.5334, 0.4043, 0.7135], ["O", 0.6637, 0.5145, 0.6828], ["Y", 0.1899, 0.843, 0.7205], ["O", 0.9407, 0.4513, 0.7857], ["O", 0.6575, 0.9991, 0.6784], ["O", 0.2809, 0.9668, 0.7578], ["Mg", 0.9501, 0.0045, 0.7184], ["Y", 0.6977, 0.0056, 0.9332], ["O", 0.9924, 0.6722, 0.6858], ["Mg", 0.6588, 0.1501, 0.6492], ["Y", 0.7041, 0.3448, 0.7768], ["Y", 0.7674, 0.0253, 0.7664], ["Y", 0.9891, 0.3094, 0.6626], ["O", 0.2107, 0.7446, 0.9093], ["Mg", 0.9478, 0.8135, 0.8319], ["O", 0.3629, 0.7005, 0.8595], ["Mg", 0.653, 0.6609, 0.6551], ["O", 0.807, 0.8271, 0.6822], ["O", 0.8472, 0.6717, 0.963], ["Mg", 0.5102, 0.3385, 0.6529], ["Y", 0.3527, 0.0078, 0.6579], ["O", 0.1571, 0.4005, 0.7466], ["Mg", 0.9174, 0.399, 0.8259], ["Y", 0.1351, 0.3039, 0.788], ["Y", 0.1847, 0.1793, 0.6641], ["Y", 0.2535, 0.1214, 0.8747], ["Y", 0.6395, 0.1613, 0.7137], ["O", 0.5343, 0.5758, 0.7338], ["O", 0.1925, 0.27, 0.8624], ["O", 0.5329, 0.1894, 0.6764], ["Y", 0.16, 0.5514, 0.9313], ["O", 0.6681, 0.8271, 0.6323], ["O", 0.736, 0.3921, 0.8955], ["O", 0.3283, 0.8353, 0.6852], ["O", 0.6673, 0.326, 0.6315], ["Y", 0.7988, 0.8105, 0.8875], ["O", 0.841, 0.3327, 0.6897], ["Mg", 0.391, 0.1672, 0.7648], ["O", 0.995, 0.4898, 0.6344], ["O", 0.7621, 0.8544, 0.7394], ["Y", 0.817, 0.6788, 0.7172], ["O", 0.518, 0.0008, 0.9589], ["O", 0.4553, 0.2373, 0.8533], ["O", 0.2012, 0.863, 0.9617], ["O", 0.1992, 0.3127, 0.9593], ["O", 0.3143, 0.1247, 0.9193], ["O", 0.7294, 0.9331, 0.8581], ["O", 0.3452, 0.6545, 0.9588], ["O", 0.5497, 0.6363, 0.8208], ["Y", 0.0601, 0.9572, 0.7745], ["Y", 0.0177, 0.8342, 0.9408], ["Mg", 0.3478, 0.5109, 0.6509], ["O", 0.8098, 0.5116, 0.7402], ["Y", 0.1331, 0.6585, 0.7928], ["O", 0.3586, 0.3518, 0.6885], ["O", 0.5374, 0.2648, 0.7374], ["O", 0.567, 0.9593, 0.7379], ["O", 0.1727, 0.4883, 0.6831], ["O", 0.0895, 0.4025, 0.8975], ["Y", 0.9743, 0.4436, 0.7365], ["Mg", 0.0167, 0.1623, 0.9423], ["Mg", 0.212, 0.7483, 0.8677], ["O", 0.5595, 0.0287, 0.8965], ["O", 0.502, 0.496, 0.6329], ["O", 0.6086, 0.3207, 0.9608], ["O", 0.2724, 0.9425, 0.8608], ["O", 0.8282, 0.158, 0.6329], ["O", 0.9895, 0.1038, 0.7594], ["Mg", 0.6995, 0.8373, 0.8237], ["O", 0.9861, 0.1322, 0.6853], ["O", 0.846, 0.8446, 0.7988], ["Y", 0.3164, 0.4925, 0.7152], ["O", 0.1751, 0.993, 0.6826], ["Y", 0.9904, 0.8372, 0.6567], ["Y", 0.3946, 0.2941, 0.9501], ["Y", 0.367, 0.9518, 0.9255], ["O", 0.4793, 0.6654, 0.6781], ["O", 0.9989, 0.0126, 0.6335], ["O", 0.0068, 0.964, 0.8615], ["O", 0.7352, 0.3659, 0.836]]}, "structure_after_r2scan": {"lattice_angstrom": [[9.567, 5.524, 0.0], [-9.567, 5.524, 0.0], [0.0, 0.0, 47.275]], "sites_fractional": [["Ga", 0.9972, 0.4976, 0.5945], ["Ga", 0.1643, 0.8324, 0.5933], ["Ga", 0.9982, 0.0027, 0.5941], ["Ga", 0.1662, 0.3332, 0.5947], ["Ga", 0.3316, 0.6662, 0.5923], ["Ga", 0.3325, 0.1685, 0.5936], ["Ga", 0.4992, 0.4997, 0.5936], ["Ga", 0.6658, 0.8319, 0.5934], ["Ga", 0.4985, 0.9975, 0.5915], ["Ga", 0.6658, 0.3328, 0.5926], ["Ga", 0.8292, 0.6643, 0.5938], ["Ga", 0.8313, 0.1644, 0.5936], ["N", 0.1629, 0.6649, 0.5802], ["N", 0.3309, 0.0002, 0.5801], ["N", 0.1657, 0.1674, 0.5803], ["N", 0.3315, 0.4985, 0.5801], ["N", 0.4991, 0.8313, 0.5791], ["N", 0.499, 0.3332, 0.5798], ["N", 0.665, 0.6653, 0.5797], ["N", 0.8318, 0.9994, 0.5798], ["N", 0.6662, 0.166, 0.5795], ["N", 0.8336, 0.5002, 0.5801], ["N", 0.9973, 0.8337, 0.5808], ["N", 0.9992, 0.3325, 0.5808], ["Ga", 0.1658, 0.6662, 0.5388], ["Ga", 0.3328, 0.0003, 0.5387], ["Ga", 0.1665, 0.167, 0.539], ["Ga", 0.333, 0.4994, 0.5388], ["Ga", 0.5003, 0.8329, 0.5382], ["Ga", 0.4998, 0.3335, 0.5386], ["Ga", 0.6664, 0.6665, 0.5387], ["Ga", 0.8332, 0.9999, 0.5387], ["Ga", 0.6671, 0.1668, 0.5384], ["Ga", 0.8338, 0.5004, 0.5388], ["Ga", 0.9993, 0.8335, 0.5391], ["Ga", 0.0002, 0.3334, 0.5392], ["N", 0.0, 0.5, 0.525], ["N", 0.1667, 0.8333, 0.525], ["N", 0.0, 0.0, 0.525], ["N", 0.1667, 0.3333, 0.525], ["N", 0.3333, 0.6667, 0.525], ["N", 0.3333, 0.1667, 0.525], ["N", 0.5, 0.5, 0.525], ["N", 0.6667, 0.8333, 0.525], ["N", 0.5, 0.0, 0.525], ["N", 0.6667, 0.3333, 0.525], ["N", 0.8333, 0.6667, 0.525], ["N", 0.8333, 0.1667, 0.525], ["Ga", 0.0, 0.5, 0.4836], ["Ga", 0.1667, 0.8333, 0.4836], ["Ga", 0.0, 0.0, 0.4836], ["Ga", 0.1667, 0.3333, 0.4836], ["Ga", 0.3333, 0.6667, 0.4836], ["Ga", 0.3333, 0.1667, 0.4836], ["Ga", 0.5, 0.5, 0.4836], ["Ga", 0.6667, 0.8333, 0.4836], ["Ga", 0.5, 0.0, 0.4836], ["Ga", 0.6667, 0.3333, 0.4836], ["Ga", 0.8333, 0.6667, 0.4836], ["Ga", 0.8333, 0.1667, 0.4836], ["N", 0.1667, 0.6667, 0.4701], ["N", 0.3333, 1.0, 0.4701], ["N", 0.1667, 0.1667, 0.4701], ["N", 0.3333, 0.5, 0.4701], ["N", 0.5, 0.8333, 0.4701], ["N", 0.5, 0.3333, 0.4701], ["N", 0.6667, 0.6667, 0.4701], ["N", 0.8333, 1.0, 0.4701], ["N", 0.6667, 0.1667, 0.4701], ["N", 0.8333, 0.5, 0.4701], ["N", 0.0, 0.8333, 0.4701], ["N", 1.0, 0.3333, 0.4701], ["Ga", 0.1667, 0.6667, 0.4287], ["Ga", 0.3333, 1.0, 0.4287], ["Ga", 0.1667, 0.1667, 0.4287], ["Ga", 0.3333, 0.5, 0.4287], ["Ga", 0.5, 0.8333, 0.4287], ["Ga", 0.5, 0.3333, 0.4287], ["Ga", 0.6667, 0.6667, 0.4287], ["Ga", 0.8333, 1.0, 0.4287], ["Ga", 0.6667, 0.1667, 0.4287], ["Ga", 0.8333, 0.5, 0.4287], ["Ga", 0.0, 0.8333, 0.4287], ["Ga", 1.0, 0.3333, 0.4287], ["N", 0.0, 0.5, 0.4151], ["N", 0.1667, 0.8333, 0.4151], ["N", 0.0, 0.0, 0.4151], ["N", 0.1667, 0.3333, 0.4151], ["N", 0.3333, 0.6667, 0.4151], ["N", 0.3333, 0.1667, 0.4151], ["N", 0.5, 0.5, 0.4151], ["N", 0.6667, 0.8333, 0.4151], ["N", 0.5, 0.0, 0.4151], ["N", 0.6667, 0.3333, 0.4151], ["N", 0.8333, 0.6667, 0.4151], ["N", 0.8333, 0.1667, 0.4151], ["Ga", 0.0, 0.5, 0.3737], ["Ga", 0.1667, 0.8333, 0.3737], ["Ga", 0.0, 0.0, 0.3737], ["Ga", 0.1667, 0.3333, 0.3737], ["Ga", 0.3333, 0.6667, 0.3737], ["Ga", 0.3333, 0.1667, 0.3737], ["Ga", 0.5, 0.5, 0.3737], ["Ga", 0.6667, 0.8333, 0.3737], ["Ga", 0.5, 0.0, 0.3737], ["Ga", 0.6667, 0.3333, 0.3737], ["Ga", 0.8333, 0.6667, 0.3737], ["Ga", 0.8333, 0.1667, 0.3737], ["N", 0.1667, 0.6667, 0.3602], ["N", 0.3333, 1.0, 0.3602], ["N", 0.1667, 0.1667, 0.3602], ["N", 0.3333, 0.5, 0.3602], ["N", 0.5, 0.8333, 0.3602], ["N", 0.5, 0.3333, 0.3602], ["N", 0.6667, 0.6667, 0.3602], ["N", 0.8333, 1.0, 0.3602], ["N", 0.6667, 0.1667, 0.3602], ["N", 0.8333, 0.5, 0.3602], ["N", 0.0, 0.8333, 0.3602], ["N", 1.0, 0.3333, 0.3602], ["H", 0.3333, 1.0, 0.3386], ["H", 0.1667, 0.1667, 0.3386], ["H", 0.3333, 0.5, 0.3386], ["H", 0.5, 0.8333, 0.3386], ["H", 0.6667, 0.6667, 0.3386], ["H", 0.6667, 0.1667, 0.3386], ["H", 0.8333, 0.5, 0.3386], ["H", 0.0, 0.8333, 0.3386], ["H", 1.0, 0.3333, 0.3386], ["Ga", 0.9957, 0.4996, 0.998], ["Ga", 0.1728, 0.8355, 0.0002], ["Ga", 0.0005, 0.9971, 0.9996], ["Ga", 0.1737, 0.3346, 0.998], ["Ga", 0.3355, 0.6682, 0.9978], ["Ga", 0.3302, 0.1624, 0.0112], ["Ga", 0.5063, 0.5119, 0.9993], ["Ga", 0.672, 0.8398, 0.0004], ["Ga", 0.5063, 0.0, 0.9975], ["Ga", 0.6582, 0.3277, 0.9991], ["Ga", 0.8362, 0.6694, 0.001], ["Ga", 0.8396, 0.1696, 0.9983], ["N", 0.1665, 0.6646, 0.0124], ["N", 0.3411, 0.0007, 0.0144], ["N", 0.1642, 0.1658, 0.0148], ["N", 0.3359, 0.502, 0.0128], ["N", 0.4995, 0.8335, 0.0133], ["N", 0.496, 0.3369, 0.0138], ["N", 0.6705, 0.671, 0.0141], ["N", 0.8389, 0.0042, 0.014], ["N", 0.6701, 0.1679, 0.0125], ["N", 0.8277, 0.4952, 0.013], ["N", 0.0057, 0.8346, 0.0142], ["N", 0.007, 0.3377, 0.0119], ["Ga", 0.1666, 0.6652, 0.0539], ["Ga", 0.3347, 0.9965, 0.056], ["Ga", 0.1627, 0.1667, 0.0561], ["Ga", 0.3333, 0.5006, 0.0541], ["Ga", 0.4995, 0.8329, 0.0542], ["Ga", 0.5026, 0.3372, 0.0559], ["Ga", 0.6674, 0.6678, 0.0549], ["Ga", 0.8337, 0.0007, 0.0546], ["Ga", 0.6674, 0.1663, 0.0539], ["Ga", 0.8333, 0.4994, 0.0543], ["Ga", 0.0007, 0.8337, 0.0549], ["Ga", 0.0008, 0.3341, 0.0536], ["N", 0.0, 0.5, 0.0685], ["N", 0.1667, 0.8333, 0.0685], ["N", 0.0, 0.0, 0.0685], ["N", 0.1667, 0.3333, 0.0685], ["N", 0.3333, 0.6667, 0.0685], ["N", 0.3333, 0.1667, 0.0685], ["N", 0.5, 0.5, 0.0685], ["N", 0.6667, 0.8333, 0.0685], ["N", 0.5, 0.0, 0.0685], ["N", 0.6667, 0.3333, 0.0685], ["N", 0.8333, 0.6667, 0.0685], ["N", 0.8333, 0.1667, 0.0685], ["Ga", 0.0, 0.5, 0.1099], ["Ga", 0.1667, 0.8333, 0.1099], ["Ga", 0.0, 0.0, 0.1099], ["Ga", 0.1667, 0.3333, 0.1099], ["Ga", 0.3333, 0.6667, 0.1099], ["Ga", 0.3333, 0.1667, 0.1099], ["Ga", 0.5, 0.5, 0.1099], ["Ga", 0.6667, 0.8333, 0.1099], ["Ga", 0.5, 0.0, 0.1099], ["Ga", 0.6667, 0.3333, 0.1099], ["Ga", 0.8333, 0.6667, 0.1099], ["Ga", 0.8333, 0.1667, 0.1099], ["N", 0.1667, 0.6667, 0.1234], ["N", 0.3333, 1.0, 0.1234], ["N", 0.1667, 0.1667, 0.1234], ["N", 0.3333, 0.5, 0.1234], ["N", 0.5, 0.8333, 0.1234], ["N", 0.5, 0.3333, 0.1234], ["N", 0.6667, 0.6667, 0.1234], ["N", 0.8333, 1.0, 0.1234], ["N", 0.6667, 0.1667, 0.1234], ["N", 0.8333, 0.5, 0.1234], ["N", 0.0, 0.8333, 0.1234], ["N", 1.0, 0.3333, 0.1234], ["Ga", 0.1667, 0.6667, 0.1648], ["Ga", 0.3333, 1.0, 0.1648], ["Ga", 0.1667, 0.1667, 0.1648], ["Ga", 0.3333, 0.5, 0.1648], ["Ga", 0.5, 0.8333, 0.1648], ["Ga", 0.5, 0.3333, 0.1648], ["Ga", 0.6667, 0.6667, 0.1648], ["Ga", 0.8333, 1.0, 0.1648], ["Ga", 0.6667, 0.1667, 0.1648], ["Ga", 0.8333, 0.5, 0.1648], ["Ga", 0.0, 0.8333, 0.1648], ["Ga", 1.0, 0.3333, 0.1648], ["N", 0.0, 0.5, 0.1784], ["N", 0.1667, 0.8333, 0.1784], ["N", 0.0, 0.0, 0.1784], ["N", 0.1667, 0.3333, 0.1784], ["N", 0.3333, 0.6667, 0.1784], ["N", 0.3333, 0.1667, 0.1784], ["N", 0.5, 0.5, 0.1784], ["N", 0.6667, 0.8333, 0.1784], ["N", 0.5, 0.0, 0.1784], ["N", 0.6667, 0.3333, 0.1784], ["N", 0.8333, 0.6667, 0.1784], ["N", 0.8333, 0.1667, 0.1784], ["Ga", 0.0, 0.5, 0.2198], ["Ga", 0.1667, 0.8333, 0.2198], ["Ga", 0.0, 0.0, 0.2198], ["Ga", 0.1667, 0.3333, 0.2198], ["Ga", 0.3333, 0.6667, 0.2198], ["Ga", 0.3333, 0.1667, 0.2198], ["Ga", 0.5, 0.5, 0.2198], ["Ga", 0.6667, 0.8333, 0.2198], ["Ga", 0.5, 0.0, 0.2198], ["Ga", 0.6667, 0.3333, 0.2198], ["Ga", 0.8333, 0.6667, 0.2198], ["Ga", 0.8333, 0.1667, 0.2198], ["N", 0.1667, 0.6667, 0.2333], ["N", 0.3333, 1.0, 0.2333], ["N", 0.1667, 0.1667, 0.2333], ["N", 0.3333, 0.5, 0.2333], ["N", 0.5, 0.8333, 0.2333], ["N", 0.5, 0.3333, 0.2333], ["N", 0.6667, 0.6667, 0.2333], ["N", 0.8333, 1.0, 0.2333], ["N", 0.6667, 0.1667, 0.2333], ["N", 0.8333, 0.5, 0.2333], ["N", 0.0, 0.8333, 0.2333], ["N", 1.0, 0.3333, 0.2333], ["H", 0.3333, 1.0, 0.2549], ["H", 0.1667, 0.1667, 0.2549], ["H", 0.3333, 0.5, 0.2549], ["H", 0.5, 0.8333, 0.2549], ["H", 0.6667, 0.6667, 0.2549], ["H", 0.6667, 0.1667, 0.2549], ["H", 0.8333, 0.5, 0.2549], ["H", 0.0, 0.8333, 0.2549], ["H", 1.0, 0.3333, 0.2549], ["O", 0.1612, 0.8312, 0.6328], ["Y", 0.1701, 0.6627, 0.6599], ["Y", 0.3186, 0.0145, 0.8179], ["O", 0.334, 0.8323, 0.8042], ["O", 0.8583, 0.1674, 0.96], ["Y", 0.5813, 0.4602, 0.8348], ["Mg", 0.8131, 0.9904, 0.6557], ["O", 0.6702, 0.8472, 0.9626], ["O", 0.5092, 0.1343, 0.7896], ["O", 0.022, 0.0007, 0.9613], ["Mg", 0.6012, 0.2341, 0.8726], ["Y", 0.1796, 0.4713, 0.8562], ["Y", 0.8147, 0.485, 0.6615], ["O", 0.6106, 0.4735, 0.7903], ["O", 0.2238, 0.5263, 0.8075], ["Mg", 0.4019, 0.7061, 0.8175], ["Mg", 0.5019, 0.8291, 0.65], ["O", 0.4986, 0.989, 0.6304], ["Mg", 0.5229, 0.686, 0.9441], ["O", 0.2318, 0.1684, 0.7896], ["Y", 0.9428, 0.1275, 0.8643], ["O", 0.9983, 0.8699, 0.7314], ["O", 0.9787, 0.2734, 0.8279], ["O", 0.3317, 0.6682, 0.6313], ["O", 0.8826, 0.6836, 0.9062], ["O", 0.8191, 0.6585, 0.6331], ["O", 0.1718, 0.3389, 0.6343], ["O", 0.0913, 0.8426, 0.8074], ["O", 0.1308, 0.6626, 0.7465], ["O", 0.5863, 0.8542, 0.7918], ["Mg", 0.845, 0.5435, 0.8714], ["Y", 0.5942, 0.8286, 0.7084], ["O", 0.3359, 0.1775, 0.6331], ["O", 0.7712, 0.6625, 0.8523], ["O", 0.0354, 0.5839, 0.8467], ["O", 0.5138, 0.5173, 0.9594], ["Y", 0.7815, 0.4852, 0.9377], ["Y", 0.6234, 0.6671, 0.7766], ["O", 0.8951, 0.0452, 0.9092], ["Mg", 0.531, 0.8586, 0.8767], ["Mg", 0.443, 0.9416, 0.7718], ["O", 0.7837, 0.2278, 0.7489], ["O", 0.5953, 0.7835, 0.9079], ["O", 0.9747, 0.5017, 0.9588], ["Mg", 0.5266, 0.4039, 0.7125], ["O", 0.657, 0.5155, 0.6822], ["Y", 0.1781, 0.8422, 0.7203], ["O", 0.927, 0.4517, 0.7855], ["O", 0.6513, 0.0002, 0.6786], ["O", 0.2712, 0.9699, 0.7571], ["Mg", 0.9396, 0.0077, 0.719], ["Y", 0.6947, 0.0086, 0.9331], ["O", 0.9877, 0.6736, 0.6856], ["Mg", 0.6553, 0.1519, 0.6495], ["Y", 0.6935, 0.3477, 0.7742], ["Y", 0.7529, 0.0243, 0.767], ["Y", 0.9849, 0.3107, 0.6624], ["O", 0.1904, 0.7668, 0.9097], ["Mg", 0.9384, 0.8102, 0.8319], ["O", 0.3522, 0.7066, 0.8597], ["Mg", 0.6473, 0.6618, 0.6551], ["O", 0.7994, 0.8264, 0.682], ["O", 0.8515, 0.6781, 0.9629], ["Mg", 0.5059, 0.3398, 0.6525], ["Y", 0.348, 0.0084, 0.6583], ["O", 0.1508, 0.4033, 0.7462], ["Mg", 0.9039, 0.4017, 0.8259], ["Y", 0.1243, 0.307, 0.7877], ["Y", 0.1791, 0.1789, 0.664], ["Y", 0.2398, 0.1218, 0.8747], ["Y", 0.6328, 0.1616, 0.7133], ["O", 0.5304, 0.5775, 0.7331], ["O", 0.1739, 0.2709, 0.8656], ["O", 0.5272, 0.1921, 0.6764], ["Y", 0.1564, 0.5788, 0.9317], ["O", 0.664, 0.8284, 0.6322], ["O", 0.7016, 0.3937, 0.8977], ["O", 0.3223, 0.8363, 0.6857], ["O", 0.664, 0.3272, 0.6315], ["Y", 0.7922, 0.8119, 0.888], ["O", 0.8343, 0.331, 0.6891], ["Mg", 0.3805, 0.1695, 0.7643], ["O", 0.9912, 0.4912, 0.6345], ["O", 0.7511, 0.8575, 0.7394], ["Y", 0.8049, 0.6805, 0.7171], ["O", 0.5172, 0.0047, 0.9589], ["O", 0.4388, 0.2371, 0.8522], ["O", 0.2025, 0.8576, 0.9622], ["O", 0.2, 0.303, 0.9601], ["O", 0.3082, 0.1267, 0.919], ["O", 0.7198, 0.9313, 0.8578], ["O", 0.3417, 0.6563, 0.9588], ["O", 0.532, 0.629, 0.8208], ["Y", 0.0499, 0.959, 0.7746], ["Y", 0.0248, 0.8305, 0.9388], ["Mg", 0.3421, 0.5107, 0.6512], ["O", 0.7992, 0.509, 0.7383], ["Y", 0.1219, 0.6608, 0.794], ["O", 0.3515, 0.3538, 0.6882], ["O", 0.528, 0.2647, 0.7369], ["O", 0.5567, 0.9608, 0.7381], ["O", 0.1688, 0.4892, 0.6827], ["O", 0.0911, 0.4442, 0.8971], ["Y", 0.9674, 0.4457, 0.7367], ["Mg", 0.0142, 0.155, 0.9429], ["Mg", 0.1978, 0.7521, 0.8678], ["O", 0.5548, 0.0346, 0.8963], ["O", 0.4967, 0.4969, 0.6327], ["O", 0.603, 0.3196, 0.9617], ["O", 0.2647, 0.9475, 0.8606], ["O", 0.8238, 0.1583, 0.6329], ["O", 0.9765, 0.105, 0.7604], ["Mg", 0.6883, 0.8254, 0.8246], ["O", 0.9803, 0.1318, 0.6852], ["O", 0.8349, 0.8385, 0.7988], ["Y", 0.3106, 0.4943, 0.715], ["O", 0.1696, 0.9934, 0.6824], ["Y", 0.9846, 0.8377, 0.657], ["Y", 0.3954, 0.3012, 0.9485], ["Y", 0.3682, 0.9639, 0.9254], ["O", 0.4733, 0.6666, 0.6779], ["O", 0.9952, 0.0129, 0.6333], ["O", 0.9964, 0.9625, 0.861], ["O", 0.7304, 0.3754, 0.841]]}, "definitions": "The barrier for holes is the channel's valence edge less the insulator's, and that for electrons is the insulator's conduction edge less the channel's. By our own rule, the glass's valence edge passes over one filled level for every 20 anions, which in oxides usually puts it 0.2 to 0.7 eV under the highest, and with nitrogen can put it further. Its conduction edge passes over up to as many empty levels that are spread over fewer than ten atoms.", "run_times": ["r²SCAN and HSE06 on the channel's crystal (4 atoms): 11 s on 16 vCPUs (Intel Xeon).", "melt, quench and vibrations of the glass with PET-MAD, 6 runs (108 atoms): 1,832 to 1,926 s each on 4 vCPUs (AMD EPYC).", "r²SCAN relaxation of the glass in the DFT code, 6 runs (108 atoms): 109 to 269 s each on 16 vCPUs (AMD EPYC, Intel Xeon).", "levels of the glass in the DFT code, once with HSE06 and twice with dielectric-dependent PBE0, 6 runs (108 atoms): 342 to 834 s each on 16 vCPUs (AMD EPYC, Intel Xeon).", "melt and quench of the insulator on the channel with PET-MAD, 10 runs (292 atoms): 548 to 1,705 s each on 16 vCPUs (AMD EPYC, Intel Xeon).", "r²SCAN relaxation of the stack in the DFT code, 10 runs (382 atoms): 461 to 1,445 s each on 16 vCPUs (Intel Xeon)."]}